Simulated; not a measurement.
{"formula": "W6Mo2Cr", "space_group": "Fmmm", "property": "orbital make-up of the electronic states", "method": {"name": "r²SCAN, with Löwdin's projections of the states", "program": "our DFT code", "known_error": "In our tests on 61 crystals, our DFT code and VASP agreed within 0.05 eV on a centre and 1 point on a share nine times in ten, but another choice of orbitals often changes a share by 10 to 60% of itself, and typically moves a centre by 0.1 eV, or by 0.3 for an early metal's d and 0.7 for a metal's p."}, "notes": ["Our DFT code projects the states on free atoms' orbitals, made orthogonal by Löwdin's method, and our own script averages over energy, so counts and shares are approximate.", "A shell's centre is the mean energy of the middle 80% of its filled states, over all its element's atoms, and its marks are the means around their 10% and 90% points. Its count includes its share of the bonds, so a formally empty shell has one too.", "Energies are from the Fermi level, and states are counted down to −17 eV. A shell may have gaps between its marks, so its centre is a mean and needn't be a level. Weight in a distant band can pull a mark far out, and the centre too.", "Densities of states are of both spins, and are converged to about 5%, except beside narrow peaks and in dips. Those at the Fermi level are averaged over about 0.1 eV, so beside a steep edge they take in its tail.", "The rest of the states lies in shells that aren't named, such as most elements' outer s, or in no orbital, as between the atoms. Most metals' empty p shells aren't projected on, so their neighbours' counts and shares take in part of that weight.", "These states are calculated without spin–orbit coupling, which would split W 5d.", "The remaining notes are on the crystal's structure and ground state.", "r²SCAN puts the magnetic metals Cr, Fe and Co too low in energy beside many of their compounds, so one that has been made can seem unstable, most of all where that element is among its competing phases."], "values": {"filled_shells": {"W 5d": {"electrons_per_atom": 4.9, "centre_eV": -3.17, "lower_mark_eV": -5.3, "upper_mark_eV": -1.3}, "Mo 4d": {"electrons_per_atom": 5.3, "centre_eV": -3.19, "lower_mark_eV": -5.3, "upper_mark_eV": -1.3}, "Cr 3d": {"electrons_per_atom": 5.1, "centre_eV": -2.26, "lower_mark_eV": -4.4, "upper_mark_eV": -0.9}}, "states_at_the_fermi_level_per_eV_per_atom": 0.46, "mean_states_per_eV_per_atom_in_ranges_from_the_fermi_level": {"−1.5 to 0 eV": 0.53, "−0.3 to 0 eV": 0.42, "0 to 0.3 eV": 0.55, "0 to 1.5 eV": 0.89}, "shares_at_the_fermi_level_percent": {"W 5d": 52, "Mo 4d": 18, "Cr 3d": 18, "the rest": 13}, "states_at_the_fermi_level_per_eV_per_atom_of_its_element": {"W 5d": 0.36, "Mo 4d": 0.37, "Cr 3d": 0.73}}, "structure": {"cell": {"a": 4.434, "b": 9.406, "c": 13.298}, "sites": [["W", "8h", 0, 0.3354, 0], ["W", "16m", 0, 0.1654, 0.1648], ["Mo", "8i", 0, 0, 0.3344], ["Cr", "4a", 0, 0, 0]], "relaxed_in": "r²SCAN", "starting_structure": "a calculated one from the Alexandria database"}, "ground_state": {"method": "r²SCAN", "program": "our DFT code", "energy_above_hull_meV_per_atom": 71, "magnetic_order": "none"}, "notes_on_the_results": {"notes": ["Within 1.5 eV of the Fermi level the density of states, per eV and atom and averaged over about 0.1 eV, is highest (1.24) at +1.20 eV. Within 1.5 eV of the Fermi level it is lowest (0.38) at −0.75 eV."]}, "run_times": {"this_property": ["Our DFT code, r²SCAN single point with density of states (9 atoms, 9×9×9 k-mesh, 17×17×17 k-mesh for the density of states): 36 s on 16 vCPUs (AMD EPYC)."]}}